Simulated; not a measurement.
{"formula": "Sc4Ru5Sn", "space_group": "P4/mmm", "property": "plasma frequency and Fermi velocity", "method": {"name": "r²SCAN", "program": "The DFT code and BoltzTraP2 26.3.1", "known_error": "In our tests on 28 metals, its plasma frequencies missed the measured ones by 13% in the median and were mostly too high, most of all in the magnets Fe and FeSn, at 1.7 and 2.6 times the measured."}, "notes": ["BoltzTraP2 interpolated the bands from 814 irreducible k-points. The sums over the Fermi surface are at 300 K, without spin–orbit coupling. The plasma frequency is Drude's, unscreened. All electrons are taken to have one mean free path λ, which isn't calculated. Correlations that make electrons heavier are left out."], "values": {"plasma_frequency_eV": 5.64, "rms_fermi_velocity_1e5_m_per_s": 6.0, "resistivity_times_mean_free_path_1e-16_ohm_m2": 10.2, "lowest_plasma_frequency_eV": 3.93, "highest_plasma_frequency_eV": 6.32, "resistivity_times_mean_free_path_along_best_axis_1e-16_ohm_m2": 8.32, "resistivity_times_mean_free_path_along_worst_axis_1e-16_ohm_m2": 18.8}, "structure": {"cell": {"a": 3.205, "c": 15.877}, "sites": [["Sc", "2g", 0, 0, 0.1002], ["Sc", "2g", 0, 0, 0.3006], ["Ru", "1c", 0.5, 0.5, 0], ["Ru", "2h", 0.5, 0.5, 0.2009], ["Ru", "2h", 0.5, 0.5, 0.403], ["Sn", "1b", 0, 0, 0.5]], "relaxed_in": "r²SCAN", "starting_structure": "a calculated one from the Alexandria database"}, "ground_state": {"method": "r²SCAN", "program": "dft", "energy_above_hull_meV_per_atom": 45, "magnetic_order": "none"}, "notes_on_the_results": {"notes": ["The plasma frequency is 6.32 eV in the ab plane and 3.93 along c, with a root mean square of 5.64. On their own k-mesh, these sums have 0.55 states per eV and atom at the Fermi level.", "The resistivity times λ is 8.32 × 10⁻¹⁶ Ω m² in the ab plane and 18.8 along c, with a harmonic mean of 10.2."]}, "run_times": {"this_property": ["r²SCAN single point with band energies (10 atoms, 288 k-points, bands at 57 k-points): 16 s on 4 vCPUs (AMD EPYC).", "r²SCAN single point with band energies, 6 runs (10 atoms, 288 k-points): from 8 s (bands at 132 k-points) to 24 s (bands at 320 k-points) on 16 vCPUs (AMD EPYC), summing to 1.7 min.", "BoltzTraP2, band interpolation and Boltzmann transport, 4 runs (10 atoms, 10 bands): from 7 s (57 irreducible k-points) to 15 s (814 irreducible k-points) on 4 vCPUs (AMD EPYC), summing to 45 s.", "Together these used 31 vCPU-minutes."]}}